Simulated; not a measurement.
{"film": "amorphous Sn–Zn oxide (Sn:Zn = 1:1)", "defect": "a proton", "series": "Protons in whole cells of amorphous oxides, from film to film", "method": "Plane-wave PAW DFT in our DFT code, at the one k-point (¼, ¼, ¼) and at the film's own fixed lattice. r²SCAN found the structures, with the middle of a smooth cutoff at 330 eV in the searches and then at 540 eV. HSE06, DD-PBE0 and HISS are single points at those structures, at 510 eV. DD-PBE0 has 1/ε∞ = 0.263 of exact exchange, by the film's calculated ε∞, and HISS is a double range-separated hybrid. An even number of electrons was relaxed without spin, and then tested for a lower magnetic state in r²SCAN, but not in the hybrids. \"HSE06, relaxed\" has each structure converged again in HSE06. The search alone was at the k-point (½, ½, ½). A site is named by the metals about its O in the perfect film. The proton was relaxed from three starts on every O, and from more on the lower ones, with no anneal of the film. The hydride was relaxed in holes throughout the cell, and again about the lowest. A minimum or a hop wasn't kept if its atoms that move over 0.5 Å are 20 or more, and form a chain across the cell, and so join their own images. A glass can relax for good when it's disturbed. So at low or limiting minima the defect was undone and the film relaxed, and any gain of over 0.05 eV was added back there, and at each minimum that is nearer to that film than to the first. That test can miss a gain, so a low site may still owe some of its depth to one. It can also find a gain that a form hadn't taken, which puts that form too high. At −1, H was also searched throughout the cell as a hydroxyl beside two electrons that metals trap, mostly by drawing two metals together as the O between them made way, or by making room for a lone pair on any Sn, Sb or Ge. That search was at (¼, ¼, ¼), and passed over any form whose undoing left the glass itself lower. Each such form has its own correction for images. It had no hops, so how fast it arises is unknown. Hops between those minima were then tried in rounds, the likeliest to carry the flow first, by nudged elastic bands or from guessed saddles, and each saddle was converged and relaxed down both sides. It gets the lesser of their gains, and lies no lower than either. A converged elastic band also joins its own ends, at its top, and a low one that failed to was run longer, with twice the images. A band can step over a narrow saddle or a gain, or pass through a minimum or a hop that spans the cell, and so may join its ends too low. The search paired only minima whose O lie within 3.5 Å in the perfect film, and tried at most two hops between two O. But the film can shift two O together, so a last stage also allowed pairs whose O lie further apart, and any hop that was guessed to be low. It tried those that were likely to lower the way across, in up to six rounds. The long-range barrier is the top of the lowest way that was found from a site to its own periodic image, over the cell's lowest site, without the zero-point energy. The diffusivity D is that of one defect in equilibrium on the whole periodic network, as the mean of three axes. The search aims at the lowest way in any direction, so D is often that of one channel, which repeats from cell to cell. Rates are from harmonic transition-state theory with quantum modes and no thermal expansion, times Skodje and Truhlar's tunnelling factor for a parabolic barrier. A prefactor is one saddle's rate divided by exp(−barrier/kT), so it includes the zero-point energy, which the barrier leaves out. Every method's rate has r²SCAN's prefactor, in which any other mode within 15 cm⁻¹ of zero counts as 15. The modes are the whole cell's, at the search's settings. A site's share of the time includes its vibrations' free energy, and a rate from the lowest site counts only for that site's share. Only the sites and saddles that matter most were converged at 540 eV, and have their own hybrids and modes. The rest keep the search's energies, moved as those moved on average, though a hybrid can reorder them by a few tenths of an eV. A step's free energy is never taken as lower than that of either end. Where unconverged minima more than halved D in that way, the weightiest were converged too. A missed hop would make D too low, and a missed deeper site too high. A real film also has rarer and deeper sites than one cell, and other defects that trap, so fewer defects should move more slowly there. A formation energy has the Fermi level at the same method's conduction edge, with the atoms at rest, counts O from ½O₂ and H from ½H₂, and has Kumagai and Oba's correction for a charge's images, as the mean over the cell's converged structures at that charge. The level is the Fermi level at which the lowest forms that were found at the two charges tie, wherever they lie in the cell. It's counted from that edge, so one in the gap is negative. D at the edge is for the Fermi level at the conduction edge, if the proton freely becomes the cell's lowest hydride or, where that was searched, its lowest hydroxyl beside two trapped electrons, which are assumed not to move. It counts H's own three modes in each. A hydride can in fact hop, which may raise it by several decades where the (+1/−1) level is in the gap, while a lower form at −1 would lower it. A metal counts as bonded to O and to H within 2.6 and 2.35 Å for Sn and 2.5 and 2.25 Å for Zn. A bond to O is broken or made if it passes that by 0.15 Å on both sides.", "film's_making": "The film is modelled by 6 cubic and periodic cells of 155 atoms, with no surface and no hydrogen of their own. They're fully oxidised (Sn at +4, Zn at +2), so no cation dopes them, and they have no carriers. A learned potential cooled each from a melt, at 30 K/ps from 1,900 to 700 K, at no pressure. Its cations began mixed at random, and cells so small can't show whether they would separate. r²SCAN relaxed the cells to zero pressure, though a cube keeps a shear stress, mostly of 1 to 2 GPa, and aged them: it put a vacancy (neutral, and +2) or a proton at each O, or a hydride beside each metal atom, relaxed, undid that and relaxed again, and kept forms that were over 0.04 eV lower with no O–O or metal–metal bond. A wider search can still find lower ones. A sputtered or ALD film isn't made so, and its structure may differ.", "known_errors": "The following tests are of the same methods in amorphous In–Ga–Zn oxides, and not in this film. In six cells of different compositions, r²SCAN's search went on with more starts at every O and about 70% more hops, but within its limits on which minima it pairs. That moved the barrier by at most 0.04 eV (3%), and D at 300 °C by at most 0.4 of a decade. An anneal by a learned potential, of 32 ps at up to 900 K, then led to a deeper site in two, by 0.12 and 0.18 eV (9 and 15% of the barrier, and about a decade in D), or in all six, by up to 0.5, if changes that span the cell count. In 14 cells the lowest site and the two weightiest saddles were converged again in a cell eight times as large, in r²SCAN at the lower cutoff and with no new search. The heights of 27 saddles moved by 0.12 eV (root mean square; 9% of the mean barrier), and by up to 0.3, while 1 didn't converge. None of those cells was of lowered density. Some of a site's depth in a hybrid may be a gain of the film's that r²SCAN lacks. The remaining tests were of single hops in such films. At the full cutoff and with opposite finite differences, 12 hops' r²SCAN prefactors moved by 0.08 of a decade (root mean square; 20%), but the harmonic approximation itself wasn't tested. At the same structures, 31 r²SCAN barriers differed in VASP by 0.05 eV (root mean square; 6%). Against the RPA at the same structures, 36 barriers of defects with H were on average 12% lower in r²SCAN, and 7 to 8% in HSE06 and DD-PBE0, while HISS's scattered by 12%. For 24 of bare vacancies, the root mean square difference was 5% in HSE06 and DD-PBE0, 10% in r²SCAN and 14% in HISS.", "lab_check": "Nothing that this method gives for defects in this film has been checked against measurements. Against six measured amorphous oxides with Sn or Mg, HSE06's gaps were on average 31% too narrow, and HISS's and DD-PBE0's 12 and 15% off (root mean squares). What follows is of the same method in oxides of In, Ga and Zn alone. For H⁺ in crystalline In₂O₃, HSE06's diffusivity at 450 °C was 6 times the measured one, within our bar of 30 times, but its activation energy was 44% (0.21 eV) too high, which misses our bar of 25%. In amorphous InGaZnO₄, HSE06's diffusivity (a geometric mean of eight cells) was off from four measured ones by a factor of 12 (from the logarithms' root mean square), within the bar of 30, being about 12 times too low at 100 °C and 19 times too high at 400. Its activation energy was 54% (0.44 eV) over the slope through those four, which misses the bar of 25%, and the other methods' were 46 to 68% over. The search was widened after the first comparison, in which HSE06 had a factor of 14 and 61%. The four are from one study, by way of a later paper's figure, of films rich in H whose ratio we took to be 1:1:1, and don't lie on one line: deuterium's slope up to 200 °C is 0.89 eV, and H's from 300 °C is 1.29. In crystalline ZnO, where we set no bar as measured slopes disagree, HSE06's diffusivity at 300 °C was about 85 times two measured ones, which traps may lower. Models of films' anneals and transistors' drift that were built on like calculations have missed their tests against measurements.", "cell": {"name": "cell 2", "atoms": "Sn31 Zn31 O93", "side_Å": 12.39, "film's_density_g/cm³": 6.2, "defects_per_cm³": "5e+20"}, "search": "420 relaxations and 368 tried hops (8 of them in the last stage) gave 296 minima and 312 saddles that were kept. Of those, 8 sites and 14 tops were converged at 540 eV and kept, which in r²SCAN at 300 °C have 94% of the defect's time and 95% of the resistance. The main ones are given.", "lowest_sites": [{"site": "O 111 (SnZn3)", "hydrogen": [{"nearest_O_Å": 0.983, "next_O_Å": 1.87, "between_those_O_Å": 2.81, "nearest_O's_metals": "Zn at 1.98 Å (4 O), Zn at 2.00 Å (5 O), Zn at 2.11 Å (5 O)", "Bader_charge_e": 0.61}], "film's_change": {"furthest_move": "O by 0.85 Å", "move_over_0.5_Å": "1 O", "bonds_broken": "1 Sn–O"}, "over_the_lowest_eV": {"r²SCAN": 0.0, "HSE06": 0.0, "DD-PBE0": 0.0, "HISS": 0.0, "HSE06, relaxed": 0.0}, "share_of_the_defect's_time_in_r²SCAN": {"100 °C": "27%", "400 °C": "16%"}}, {"site": "O 117 (SnZn2)", "hydrogen": [{"nearest_O_Å": 0.993, "next_O_Å": 1.69, "between_those_O_Å": 2.67, "nearest_O's_metals": "Sn at 2.06 Å (5 O), Zn at 2.15 Å (4 O)", "Bader_charge_e": 0.62}], "film's_change": {"furthest_move": "Zn by 0.82 Å", "move_over_0.5_Å": "1 Zn", "bonds_broken": "1 Zn–O", "bonds_made": "1 Zn–O"}, "over_the_lowest_eV": {"r²SCAN": 0.03, "HSE06": 0.05, "DD-PBE0": 0.05, "HISS": 0.06, "HSE06, relaxed": 0.06}, "share_of_the_defect's_time_in_r²SCAN": {"100 °C": "12%", "400 °C": "9%"}}, {"site": "O 108 (SnZn2)", "hydrogen": [{"nearest_O_Å": 1.002, "next_O_Å": 1.7, "between_those_O_Å": 2.69, "nearest_O's_metals": "Sn at 2.04 Å (6 O), Zn at 2.13 Å (5 O), Zn at 2.16 Å (5 O)", "Bader_charge_e": 0.63}], "film's_change": {"furthest_move": "Zn by 0.96 Å", "move_over_0.5_Å": "1 Zn and 2 O", "bonds_broken": "2 Zn–O", "bonds_made": "1 Sn–O and 1 Zn–O"}, "over_the_lowest_eV": {"r²SCAN": 0.04, "HSE06": 0.13, "DD-PBE0": 0.14, "HISS": 0.19, "HSE06, relaxed": 0.13}, "share_of_the_defect's_time_in_r²SCAN": {"100 °C": "26%", "400 °C": "17%"}}], "lowest_way_across_in_r²SCAN": {"steps": 11, "sites": "O 85 (Sn2Zn), O 68 (Zn4), O 82 (SnZn3), O 117 (SnZn2), O 85 (Sn2Zn)"}, "limiting_steps": [{"step": "the proton moves to another O, with its O–H bond whole at the top", "top": "a saddle", "sites": ["SnZn2", "Sn2Zn"], "H_moves_Å": 1.84, "film's_change": {"furthest_move": "Zn by 0.92 Å", "move_over_0.5_Å": "2 Zn", "bonds_broken": "2 Zn–O", "bonds_made": "1 Zn–O"}, "hydrogen": [{"nearest_O_Å": 0.979, "next_O_Å": 2.19, "between_those_O_Å": 3.08, "nearest_O's_metals": "Sn at 2.16 Å (6 O), Sn at 2.22 Å (6 O)", "Bader_charge_e": 0.59}], "atoms_within_3.5_Å_of_the_moving_H_xyz": "H 0.00 0.00 0.00; O 0.91 -0.13 -0.33; O -1.86 -0.82 0.82; O -1.44 1.91 0.14; Zn 0.23 2.21 1.05; Zn -1.82 -1.26 -1.13; O -0.97 0.22 -2.32; Sn 1.16 -2.30 -0.70; Sn 1.17 0.66 -2.33; O 0.50 -2.61 1.19; Sn -0.85 -1.59 2.33; O 1.35 1.55 2.45; O 0.42 2.63 -1.85; Sn -1.53 2.17 -1.89; O -0.77 -2.94 -1.22; O 1.79 -1.30 -2.41", "imaginary_wavenumber_cm⁻¹": 85, "over_the_lowest_site_eV": {"r²SCAN": 1.14, "HSE06": 1.19, "DD-PBE0": 1.19, "HISS": 1.24, "HSE06, relaxed": 1.19}, "prefactor_from_r²SCAN's_lowest_site_THz": {"100 °C": 50.0, "200 °C": 50.0, "300 °C": 50.0, "400 °C": 50.0}, "share_of_the_network's_resistance_in_r²SCAN": {"100 °C": "48%", "400 °C": "23%"}, "sets_the_barrier_in": ["r²SCAN", "HSE06", "DD-PBE0", "HSE06, relaxed"]}, {"step": "the film rearranges about the defect", "top": "a saddle", "sites": ["SnZn3"], "H_moves_Å": 0.08, "film's_change": {"furthest_move": "Zn by 0.75 Å", "move_over_0.5_Å": "1 Zn and 1 O", "bonds_broken": "1 Zn–O", "bonds_made": "1 Sn–O and 2 Zn–O"}, "hydrogen": [{"nearest_O_Å": 1.004, "next_O_Å": 1.75, "between_those_O_Å": 2.74, "nearest_O's_metals": "Zn at 2.02 Å (4 O), Sn at 2.14 Å (6 O), Zn at 2.19 Å (4 O)", "Bader_charge_e": 0.61}], "atoms_within_3.5_Å_of_the_moving_H_xyz": "H 0.00 0.00 0.00; O -0.97 0.11 -0.23; O 1.57 -0.50 0.59; Zn -1.29 0.37 1.75; Zn 1.83 -0.80 -1.33; O 0.02 -1.19 -2.17; Zn -1.25 -2.00 -0.77; Sn -1.05 0.69 -2.29; O -0.22 1.89 2.25; O -0.23 -2.89 0.52; O -0.04 2.38 -1.89; O 2.06 2.30 0.02; O -0.67 -1.05 2.94", "imaginary_wavenumber_cm⁻¹": 89, "over_the_lowest_site_eV": {"r²SCAN": 1.08, "HSE06": 1.12, "DD-PBE0": 1.13, "HISS": 1.16, "HSE06, relaxed": 1.13}, "prefactor_from_r²SCAN's_lowest_site_THz": {"100 °C": 14.0, "200 °C": 12.0, "300 °C": 12.0, "400 °C": 11.0}, "share_of_the_network's_resistance_in_r²SCAN": {"100 °C": "27%", "400 °C": "33%"}}, {"step": "the proton turns on its O", "top": "a saddle", "sites": ["Sn2Zn"], "H_moves_Å": 2.14, "film's_change": {"furthest_move": "Zn by 0.58 Å", "move_over_0.5_Å": "1 Zn", "bonds_broken": "1 Zn–O"}, "hydrogen": [{"nearest_O_Å": 0.967, "next_O_Å": 2.59, "between_those_O_Å": 3.34, "nearest_O's_metals": "Sn at 2.13 Å (6 O), Sn at 2.17 Å (6 O)", "Bader_charge_e": 0.59}], "atoms_within_3.5_Å_of_the_moving_H_xyz": "H 0.00 0.00 0.00; O 0.65 -0.34 -0.63; Zn -0.38 2.29 0.97; O -1.94 1.72 -0.11; O -2.37 -1.05 0.60; O 0.86 1.37 2.16; Sn 0.73 0.48 -2.60; Sn 0.71 -2.49 -0.97; O 0.05 -2.74 0.94; O -1.41 0.03 -2.55; Zn -2.24 -1.43 -1.38; Sn -1.31 -1.79 2.11; O -0.03 2.44 -2.11; O 1.32 -1.50 -2.71", "imaginary_wavenumber_cm⁻¹": 224, "over_the_lowest_site_eV": {"r²SCAN": 1.1, "HSE06": 1.13, "DD-PBE0": 1.13, "HISS": 1.17, "HSE06, relaxed": 1.13}, "prefactor_from_r²SCAN's_lowest_site_THz": {"100 °C": 44.0, "200 °C": 42.0, "300 °C": 42.0, "400 °C": 42.0}, "share_of_the_network's_resistance_in_r²SCAN": {"100 °C": "21%", "400 °C": "15%"}}, {"step": "the proton moves to another O", "top": "a saddle", "sites": ["SnZn2", "SnZn3"], "H_moves_Å": 1.87, "film's_change": {"furthest_move": "O by 0.54 Å", "move_over_0.5_Å": "1 O", "bonds_broken": "1 Zn–O"}, "hydrogen": [{"nearest_O_Å": 1.156, "next_O_Å": 1.34, "between_those_O_Å": 2.49, "nearest_O's_metals": "Zn at 2.00 Å (4 O), Zn at 2.06 Å (4 O), Sn at 2.13 Å (6 O)", "Bader_charge_e": 0.62}], "atoms_within_3.5_Å_of_the_moving_H_xyz": "H 0.00 0.00 0.00; O -1.08 0.21 -0.36; O 1.22 -0.42 0.35; Zn -1.55 0.53 1.55; Zn 1.51 -0.74 -1.61; Zn -1.55 -1.75 -0.76; O -0.32 -1.20 -2.34; Sn -1.30 0.78 -2.41; O -0.55 -2.82 0.39; O -0.48 2.04 2.08; O 1.80 2.42 -0.14; O -0.94 -0.90 2.76; Sn 2.27 -1.02 1.95; O -0.31 2.50 -2.06", "imaginary_wavenumber_cm⁻¹": 727, "over_the_lowest_site_eV": {"r²SCAN": 1.07, "HSE06": 1.16, "DD-PBE0": 1.18, "HISS": 1.26, "HSE06, relaxed": 1.17}, "prefactor_from_r²SCAN's_lowest_site_THz": {"100 °C": 250.0, "200 °C": 120.0, "300 °C": 72.0, "400 °C": 52.0}, "share_of_the_network's_resistance_in_r²SCAN": {"100 °C": "2%", "400 °C": "6%"}, "sets_the_barrier_in": ["HISS"]}], "long-range_barrier_eV": {"r²SCAN": 1.14, "HSE06": 1.19, "DD-PBE0": 1.19, "HISS": 1.26, "HSE06, relaxed": 1.19}, "its_range_across_methods": {"eV": 0.12, "percent_of_their_mean": 10}, "that_barrier_plus_the_lowest_site's_formation_energy_eV": {"r²SCAN": -0.27, "HSE06": -0.1, "DD-PBE0": 0.24, "HISS": 0.28, "HSE06, relaxed": -0.05}, "level_(+1/−1)_between_the_lowest_forms,_with_H⁻_alone_at_−1,_from_the_conduction_edge_eV": {"r²SCAN": 1.07, "HSE06": 0.94, "DD-PBE0": 0.58, "HISS": 0.51, "HSE06, relaxed": 0.89}, "that_level_with_the_lower_of_H⁻_and_a_hydroxyl_beside_two_trapped_electrons_eV": {"r²SCAN": 0.76, "HSE06": 0.55, "DD-PBE0": 0.21, "HISS": 0.25, "HSE06, relaxed": 0.5}, "methods_agree_on_that_one's_sign": true, "diffusivity": {"100 °C": {"log10_of_D_in_cm²/s": {"r²SCAN": -16.9, "HSE06": -17.1, "DD-PBE0": -17.2, "HISS": -17.8, "HSE06, relaxed": -17.2}, "range_in_decades": 0.9, "log10_of_D_at_the_edge": "the same", "proton's_over_deuteron's_in_r²SCAN": 1.0}, "200 °C": {"log10_of_D_in_cm²/s": {"r²SCAN": -13.8, "HSE06": -13.9, "DD-PBE0": -14.0, "HISS": -14.4, "HSE06, relaxed": -14.0}, "range_in_decades": 0.6, "log10_of_D_at_the_edge": "the same", "proton's_over_deuteron's_in_r²SCAN": 1.1}, "300 °C": {"log10_of_D_in_cm²/s": {"r²SCAN": -11.9, "HSE06": -11.9, "DD-PBE0": -11.9, "HISS": -12.2, "HSE06, relaxed": -11.9}, "range_in_decades": 0.4, "log10_of_D_at_the_edge": "the same", "proton's_over_deuteron's_in_r²SCAN": 1.1}, "400 °C": {"log10_of_D_in_cm²/s": {"r²SCAN": -10.5, "HSE06": -10.5, "DD-PBE0": -10.5, "HISS": -10.7, "HSE06, relaxed": -10.5}, "range_in_decades": 0.3, "log10_of_D_at_the_edge": "the same", "proton's_over_deuteron's_in_r²SCAN": 1.2}}, "Arrhenius_fit_of_D": {"activation_energy_eV": {"r²SCAN": 1.07, "HSE06": 1.11, "DD-PBE0": 1.11, "HISS": 1.17, "HSE06, relaxed": 1.11}, "log10_of_D0_in_cm²/s": {"r²SCAN": -2.4, "HSE06": -2.2, "DD-PBE0": -2.2, "HISS": -1.9, "HSE06, relaxed": -2.1}}, "notes": ["The defect was undone at 41 minima of charge +1, and the film gained under 0.05 eV at each."], "run_times": ["rough r²SCAN relaxations of a search, in our DFT code, 47 runs (155 atoms): 36 to 392 s each on 4 vCPUs (AMD EPYC, Intel Xeon).", "rough r²SCAN searches for saddles, from guesses or nudged elastic bands, with their descents, in our DFT code, 365 runs (156 atoms): 101 to 3,803 s each on 4 vCPUs (AMD EPYC, Intel Xeon).", "rough r²SCAN nudged elastic bands with twice the images, and their saddles and descents, in our DFT code, 3 runs (156 atoms): 465 to 2,050 s each on 8 vCPUs (Intel Xeon).", "r²SCAN relaxation and single point, in our DFT code, 8 runs (156 atoms): 150 to 256 s each on 8 vCPUs (AMD EPYC, Intel Xeon).", "single points in HSE06, DD-PBE0, HISS, with the search for lower states, in our DFT code, 22 runs (156 atoms): 36 to 65 s each on one H100.", "HSE06 relaxation and single point, in our DFT code, 8 runs (156 atoms): 21 to 34 s each on one H100.", "the whole cell's rough r²SCAN force constants, by finite differences, in our DFT code, 22 runs (156 atoms): 109 to 156 s each on one H100.", "r²SCAN saddle search and single point, in our DFT code, 14 runs (156 atoms): 159 to 562 s each on 8 vCPUs (AMD EPYC, Intel Xeon).", "HSE06 saddle search and single point, in our DFT code, 14 runs (156 atoms): 27 to 43 s each on one H100.", "the molecule H₂ in each method, in our DFT code (2 atoms): 148 s on 8 vCPUs (AMD EPYC)."]}